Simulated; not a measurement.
{"formula": "ZnGa2Se4", "space_group": "I-4", "property": "band gap", "method": {"name": "HSE06, without phonons or spin–orbit coupling, but for the values that name the coupling", "program": "dft", "known_error": "In our tests on 150 semiconductors to which it gave 1 to 4 eV, HSE06 missed the measured gap by 0.3 eV on average, and was up to about 1 eV too narrow in ionic ones."}, "notes": ["The change that spin–orbit coupling makes to the gap is from HSE06 made self-consistent with it.", "In our tests on 16 gaps under 4 eV, HSE06 with the coupling was 0.2 eV narrower than measured on average, and it can be 1 eV narrower in an ionic crystal."], "structure": {"cell": {"a": 5.565, "c": 10.942}, "sites": [["Zn", "2a", 0, 0, 0], ["Ga", "2b", 0, 0, 0.5], ["Ga", "2c", 0, 0.5, 0.25], ["Se", "8g", 0.2362, 0.2571, 0.6322]], "relaxed_in": "r²SCAN", "starting_structure": "a calculated one from the Materials Project"}, "values": {"band_gap_eV": 2.52, "gap_type": "direct", "valence_top_at": "Γ", "conduction_bottom_at": "Γ", "least_direct_gap_eV": 2.52, "band_gap_with_spin_orbit_eV": 2.37, "least_direct_gap_with_spin_orbit_eV": 2.37}, "measured": ["Measured: band gap 2.2 eV (defect chalcopyrite, 298 K, approximate).", "Measured: band gap 2.47 eV (powder, 295 K, diffuse reflectance)."], "ground_state": {"method": "r²SCAN", "program": "dft", "energy_above_hull_meV_per_atom": 0, "band_gap_eV": 2.04, "magnetic_order": "none"}, "run_times": {"this_property": ["HSE06 single point with band energies (7 atoms, 4×4×4 k-mesh, bands at 2 k-points): 30 s on 16 vCPUs (AMD EPYC).", "r²SCAN+SOC single point with band energies (7 atoms, 32 k-points, with a search for the band edges): 25 s on 16 vCPUs (AMD EPYC).", "HSE06+SOC single point (7 atoms, 4×4×4 k-mesh): 1.8 min on 16 vCPUs (AMD EPYC).", "Together these used 44 vCPU-minutes."]}}